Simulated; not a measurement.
{"subject": "A step of wet etching: the Si–O bond of Si(OH)₃–OB(OH)₂, attacked in water by two HF, with 3 further water molecules", "context": "The cluster is a free molecule that stands for one site of borosilicate glass, with no lattice to hold it. The etchant is met in concentrated HF. Clusters and etchants are crossed systematically, so this needn't be a workable etch, and one step's rate isn't a film's etch rate.", "cluster_smiles": "OB(O)[O:2][Si:1](O)(O)O", "etchant_smiles": "[FH:3].F", "numbered_atoms": "1 is the centre, 2 leaves it, and 3 or an atom like it attacks. Protons on N, O, S and halogens are free to move, so the names are of the starting forms.", "total_charge": 0, "method": {"search": "A learned potential (OrbMol-v2), with a correction for the solvent that we fitted to DFT, searched at random for the complexes, intermediates and saddles, with protons passing directly or by way of the other molecules. It kept only paths on which the named etchant breaks the named bond, though a water may bind the centre too, and which leave the cluster's other bonds whole. So an attack by another of the molecules, on another bond or on a capping group may be faster. Most of that search ran on a quicker network that we taught to copy the potential, which then refined the lowest. All structures are closed shells, so no path by way of radicals, or of the solid's own electrons and holes, was searched.", "structures_and_vibrations": "B3LYP-D4 in PySCF, in a C-PCM continuum of water with SMD's radii (but at least 2 Å for metals), then converged the lowest candidates, followed each saddle downhill to both its ends by relaxations in short steps, and gave the vibrations, by differences of its forces. Its basis is def2-SVP on H to F, and def2-TZVP on heavier atoms without the main groups' f functions, with diffuse functions on N, chalcogens and halogens. Every structure, vibration and energy here is from DFT or beyond. ", "energies": "Final energies are single points by PySCF, in the def2-TZVPD basis with density fitting, in SMD's continuum of water at 25 °C, with SMD18's radii for Br and I and at least 2 Å for each metal. Elements past Kr have def2's scalar-relativistic core potentials, and there is no other relativity, no spin–orbit coupling and no counterpoise correction. The second continuum is C-PCM, with 1.2 times the van der Waals radii (1.32 Å for H, and at least 2.4 Å for metals) and no surface tensions. The values in a vacuum are on the same structures. There most ions with two or more negative charges don't bind their last electrons, which only the basis holds in. CCSD(T) is a composite estimate of its basis limit in a vacuum, with ωB97M-V's solvation energy added: Hartree–Fock in quadruple zeta, MP2's correlation extrapolated from triple and quadruple zeta (both by PySCF), and Psi4's DLPNO-CCSD(T) less its local MP2 in triple zeta, with its normal cut-offs, but for a tight one on pairs and looser ones on triples. The bases are jun-cc-pV(n+d)Z for H, B to F and Al to Cl, cc-pwCVnZ for the d block, and aug-cc-pwCVnZ less its highest diffuse shell for the heavier p block, with core potentials from Cu on. The d block's outer cores and the heavier p block's d shells are correlated, and other cores are frozen. On 14 small reactions of ours, the local approximation was 0.014 eV (0.6% of their mean size) from canonical CCSD(T) on average, and at most 0.04 eV (3%), and bound every complex a little too weakly.", "charges_and_bond_orders": "Charges, Wiberg's bond orders (both in intrinsic atomic orbitals) and frontier levels are ωB97M-V's in SMD. Atoms are numbered by their lines in that point's own structure, and angles are in degrees.", "free_energies": "A free energy adds to each method's energy the zero-point and thermal terms of a rigid rotor and harmonic oscillator, with Grimme's free-rotor entropy for soft modes, at 1 mol/L. Each state is the lowest arrangement that was found for it, with no symmetry number or entropy of conformers, so values are for one bond. Changes of conformer and of hydrogen bonds, the moves of protons away from an intermediate's centre or within the reactants' and products' complexes, and a metal's uptake of water are all taken to be fast.", "barriers_and_rates": "The barrier is the largest rise in free energy along the path, from the separate reactants, their complex, or any intermediate that is reached before that rise's top. B3LYP-D4, with estimated thermal terms, judges which minima off the path are so reached. But where such a minimum seemed deep enough to raise the barrier, and its way in lay within about 30 kJ/mol of that top, ωB97M-V at 25 °C settles it for all methods. Every method's barrier is along the path that is lowest by ωB97M-V, which needn't be its own lowest. Rates are Eyring's, with no tunnelling or recrossing. The continuum is that of pure water at 25 °C at every temperature, which is a rough stand-in for a hot or concentrated bath, and its own entropy is counted in the energy. Bringing molecules together costs a gas's entropy here, so a barrier from the separate reactants probably grows too fast with temperature, by roughly 15 kJ/mol in 100 K, and these rates give no reliable activation energy."}, "known_errors": "These calculations missed their check against measurements, in every method. On 31 measured rates of molecules in water, ωB97M-V's barriers are 13 kJ/mol (17%) off on average, which is over a hundredfold in rate. It orders 49 of 53 clearly different pairs of molecules' rates rightly, but its differences are about as far off as the measured ones are large. Against 19 etch rates of Si, Ge and their compounds, each taken as one site's barrier, it's 27 kJ/mol (30%) off, and orders only 16 of 21 clear pairs rightly, so it doesn't predict selectivities. Its 22 activation energies are 30 kJ/mol (51%) too low on average. No molecule tested an oxidation, fluoride's attack on Si, or any bond of Si or Ge but Si–O, and nothing tested HfO₂, ZrO₂, a low-k film or any III–V compound but AlN. For Si–O bonds, ωB97M-V's barriers are 13 kJ/mol (19%) too high on average for four methylsiloxanes with H₃O⁺ and OH⁻, but 30 (30%) too low against six etch rates of silica. In our own tests, three new searches in place of the one, with an earlier and less thorough way of following them up, moved 102 barriers by 4 kJ/mol (6%) on average, 13 of them by over 10, and by at most 26. Converging and vibrating the structures again in a triple-zeta basis on every atom moved 21 smaller cases' barriers by 1.2 kJ/mol (1.4%) on average, and by at most 4. The forces leave out the grid's response. Adding it, on a finer grid, moved 34 structures' free energies by 0.3 kJ/mol on average (0.4% of a typical barrier), and by at most 3.", "separate_reactants": {"about": "The zero of every level is the cluster alone at 1 mol/L, and the etchant together with its waters at 1 mol/L, each in the continuum. That leaves out the coming together of HF and HF from a dilute bath, whose free energy is +4 kJ/mol by ωB97M-V at 1 mol/L, from three waters round each.", "cluster": {"centre": "Si5", "centre's_charge": 1.98, "centre's_neighbours": [{"atoms": "Si5–O4", "group": "O(B), which leaves", "length_ang": 1.634, "bond_order": 0.67, "charge": -0.89, "hydrogen_bonds_accepted": 0}, {"atoms": "Si5–O6", "group": "OH", "length_ang": 1.635, "bond_order": 0.75, "charge": -0.91, "hydrogen_bonds_accepted": 0, "angle_from_the_leaving_atom": 105}, {"atoms": "Si5–O7", "group": "OH", "length_ang": 1.631, "bond_order": 0.76, "charge": -0.91, "hydrogen_bonds_accepted": 0, "angle_from_the_leaving_atom": 113}, {"atoms": "Si5–O8", "group": "OH", "length_ang": 1.629, "bond_order": 0.76, "charge": -0.91, "hydrogen_bonds_accepted": 0, "angle_from_the_leaving_atom": 109}], "highest_filled_eV": -11.565, "lowest_empty_eV": 0.49}, "etchant_with_its_waters": {"molecules": "2 HF + 3 H₂O", "highest_filled_eV": -11.835}}, "mechanism": "associative: the centre takes a new group, and the bond breaks afterwards", "lowest_path_found": [{"point": "the reactants' complex", "molecules": "BSiH₅O₆ + 2 HF + 3 H₂O", "free_energy_at_25_C_kJ_per_mol": {"ωB97M-V": 22.5, "PBE0-D3(BJ)": 18.0, "r²SCAN-D4": 13.3, "LC-ωPBE-D3(BJ)": 25.6, "ωB97M-V in C-PCM": 24.8}, "energy_without_thermal_terms_by_ωB97M-V_kJ_per_mol": -45.3, "centre": "Si5", "centre's_charge": 1.96, "centre's_neighbours": [{"atoms": "Si5–O4", "group": "O(B), which leaves", "length_ang": 1.63, "bond_order": 0.68, "charge": -0.87, "hydrogen_bonds_accepted": 0}, {"atoms": "Si5–O6", "group": "OH", "length_ang": 1.629, "bond_order": 0.77, "charge": -0.92, "hydrogen_bonds_accepted": 0, "angle_from_the_leaving_atom": 113}, {"atoms": "Si5–O7", "group": "OH", "length_ang": 1.647, "bond_order": 0.72, "charge": -0.9, "hydrogen_bonds_accepted": 1, "angle_from_the_leaving_atom": 108}, {"atoms": "Si5–O8", "group": "OH", "length_ang": 1.619, "bond_order": 0.79, "charge": -0.93, "hydrogen_bonds_accepted": 0, "angle_from_the_leaving_atom": 109}]}, {"point": "saddle 1", "what": "Between the two ends of its descents, Si5–F10 forms, H19 moves from F9 to O12, H24 moves from F10 to O13 and H26 moves from O13 to F9.", "unstable_mode_per_cm": "182i", "that_mode_mostly_changes": ["Si5–F10", "F10–H24"], "free_energy_at_25_C_kJ_per_mol": {"ωB97M-V": 58.3, "PBE0-D3(BJ)": 55.8, "r²SCAN-D4": 46.6, "LC-ωPBE-D3(BJ)": 59.4, "ωB97M-V in C-PCM": 67.2}, "energy_without_thermal_terms_by_ωB97M-V_kJ_per_mol": -13.2, "centre": "Si5", "centre's_charge": 1.93, "centre's_neighbours": [{"atoms": "Si5–O4", "group": "O(B), which leaves", "length_ang": 1.666, "bond_order": 0.62, "charge": -0.87, "hydrogen_bonds_accepted": 0}, {"atoms": "Si5–O6", "group": "OH", "length_ang": 1.638, "bond_order": 0.76, "charge": -0.9, "hydrogen_bonds_accepted": 0, "angle_from_the_leaving_atom": 99}, {"atoms": "Si5–O7", "group": "OH", "length_ang": 1.664, "bond_order": 0.69, "charge": -0.87, "hydrogen_bonds_accepted": 1, "angle_from_the_leaving_atom": 99}, {"atoms": "Si5–O8", "group": "OH", "length_ang": 1.652, "bond_order": 0.71, "charge": -0.89, "hydrogen_bonds_accepted": 1, "angle_from_the_leaving_atom": 99}, {"atoms": "Si5–F10", "group": "F", "length_ang": 2.243, "bond_order": 0.2, "charge": -0.65, "hydrogen_bonds_accepted": 1, "angle_from_the_leaving_atom": 179}], "other_changing_bonds": [{"atoms": "F9–H19", "length_ang": 1.353, "bond_order": 0.24}, {"atoms": "F9–H26", "length_ang": 1.33, "bond_order": 0.26}, {"atoms": "F10–H24", "length_ang": 1.337, "bond_order": 0.25}, {"atoms": "O12–H19", "length_ang": 1.063, "bond_order": 0.58}, {"atoms": "O13–H24", "length_ang": 1.069, "bond_order": 0.57}, {"atoms": "O13–H26", "length_ang": 1.073, "bond_order": 0.57}]}, {"point": "intermediate 1", "what": "an adduct", "molecules": "BSiH₅O₆F⁻ + HF + H₃O⁺ + 2 H₂O", "free_energy_at_25_C_kJ_per_mol": {"ωB97M-V": 34.8, "PBE0-D3(BJ)": 35.8, "r²SCAN-D4": 26.8, "LC-ωPBE-D3(BJ)": 39.0, "ωB97M-V in C-PCM": 38.0}, "energy_without_thermal_terms_by_ωB97M-V_kJ_per_mol": -45.5, "centre": "Si5", "centre's_charge": 1.93, "centre's_neighbours": [{"atoms": "Si5–O4", "group": "O(B), which leaves", "length_ang": 1.764, "bond_order": 0.5, "charge": -0.84, "hydrogen_bonds_accepted": 1}, {"atoms": "Si5–O6", "group": "OH", "length_ang": 1.702, "bond_order": 0.63, "charge": -0.82, "hydrogen_bonds_accepted": 1, "angle_from_the_leaving_atom": 89}, {"atoms": "Si5–O7", "group": "OH", "length_ang": 1.68, "bond_order": 0.68, "charge": -0.88, "hydrogen_bonds_accepted": 1, "angle_from_the_leaving_atom": 90}, {"atoms": "Si5–O8", "group": "OH", "length_ang": 1.675, "bond_order": 0.69, "charge": -0.88, "hydrogen_bonds_accepted": 1, "angle_from_the_leaving_atom": 92}, {"atoms": "Si5–F9", "group": "F", "length_ang": 1.731, "bond_order": 0.49, "charge": -0.65, "hydrogen_bonds_accepted": 0, "angle_from_the_leaving_atom": 177}]}, {"point": "saddle 2", "what": "Between the two ends of its descents, H19 moves from O11 to O4.", "unstable_mode_per_cm": "528i", "that_mode_mostly_changes": ["O4–H19", "O11–H19"], "free_energy_at_25_C_kJ_per_mol": {"ωB97M-V": 30.0, "PBE0-D3(BJ)": 32.6, "r²SCAN-D4": 21.1, "LC-ωPBE-D3(BJ)": 32.9, "ωB97M-V in C-PCM": 29.7}, "energy_without_thermal_terms_by_ωB97M-V_kJ_per_mol": -29.8, "note": "By ωB97M-V, with the thermal terms, it lies under a neighbouring minimum, and so is no barrier from that side.", "centre": "Si5", "centre's_charge": 1.93, "centre's_neighbours": [{"atoms": "Si5–O4", "group": "O(B), which leaves", "length_ang": 1.84, "bond_order": 0.42, "charge": -0.78, "hydrogen_bonds_accepted": 1}, {"atoms": "Si5–O6", "group": "OH", "length_ang": 1.682, "bond_order": 0.65, "charge": -0.83, "hydrogen_bonds_accepted": 1, "angle_from_the_leaving_atom": 88}, {"atoms": "Si5–O7", "group": "OH", "length_ang": 1.663, "bond_order": 0.72, "charge": -0.91, "hydrogen_bonds_accepted": 0, "angle_from_the_leaving_atom": 87}, {"atoms": "Si5–O8", "group": "OH", "length_ang": 1.673, "bond_order": 0.69, "charge": -0.89, "hydrogen_bonds_accepted": 1, "angle_from_the_leaving_atom": 89}, {"atoms": "Si5–F9", "group": "F", "length_ang": 1.707, "bond_order": 0.51, "charge": -0.65, "hydrogen_bonds_accepted": 0, "angle_from_the_leaving_atom": 179}], "other_changing_bonds": [{"atoms": "O4–H19", "length_ang": 1.222, "bond_order": 0.38}, {"atoms": "O11–H19", "length_ang": 1.194, "bond_order": 0.43}], "other_imaginary_modes_counted_as_real_per_cm": ["12i"]}, {"point": "intermediate 2", "what": "an adduct", "molecules": "BSiH₆O₆F + HF + 3 H₂O", "free_energy_at_25_C_kJ_per_mol": {"ωB97M-V": 29.3, "PBE0-D3(BJ)": 35.9, "r²SCAN-D4": 26.6, "LC-ωPBE-D3(BJ)": 35.4, "ωB97M-V in C-PCM": 27.1}, "energy_without_thermal_terms_by_ωB97M-V_kJ_per_mol": -36.5, "centre": "Si5", "centre's_charge": 1.94, "centre's_neighbours": [{"atoms": "Si5–O4", "group": "OH(B), which leaves", "length_ang": 1.934, "bond_order": 0.35, "charge": -0.71, "hydrogen_bonds_accepted": 0}, {"atoms": "Si5–O6", "group": "OH", "length_ang": 1.669, "bond_order": 0.67, "charge": -0.84, "hydrogen_bonds_accepted": 1, "angle_from_the_leaving_atom": 86}, {"atoms": "Si5–O7", "group": "OH", "length_ang": 1.654, "bond_order": 0.73, "charge": -0.91, "hydrogen_bonds_accepted": 0, "angle_from_the_leaving_atom": 85}, {"atoms": "Si5–O8", "group": "OH", "length_ang": 1.664, "bond_order": 0.69, "charge": -0.88, "hydrogen_bonds_accepted": 1, "angle_from_the_leaving_atom": 86}, {"atoms": "Si5–F9", "group": "F", "length_ang": 1.686, "bond_order": 0.53, "charge": -0.63, "hydrogen_bonds_accepted": 0, "angle_from_the_leaving_atom": 179}]}, {"point": "saddle 3", "what": "Between the two ends of its descents, Si5–O4 breaks.", "unstable_mode_per_cm": "101i", "that_mode_mostly_changes": ["O4–Si5"], "free_energy_at_25_C_kJ_per_mol": {"ωB97M-V": 36.1, "PBE0-D3(BJ)": 46.1, "r²SCAN-D4": 39.1, "LC-ωPBE-D3(BJ)": 47.7, "ωB97M-V in C-PCM": 33.3}, "energy_without_thermal_terms_by_ωB97M-V_kJ_per_mol": -34.6, "centre": "Si5", "centre's_charge": 1.96, "centre's_neighbours": [{"atoms": "Si5–O4", "group": "OH(B), which leaves", "length_ang": 2.221, "bond_order": 0.21, "charge": -0.71, "hydrogen_bonds_accepted": 0}, {"atoms": "Si5–O6", "group": "OH", "length_ang": 1.667, "bond_order": 0.67, "charge": -0.85, "hydrogen_bonds_accepted": 1, "angle_from_the_leaving_atom": 79}, {"atoms": "Si5–O7", "group": "OH", "length_ang": 1.618, "bond_order": 0.81, "charge": -0.93, "hydrogen_bonds_accepted": 0, "angle_from_the_leaving_atom": 86}, {"atoms": "Si5–O8", "group": "OH", "length_ang": 1.65, "bond_order": 0.71, "charge": -0.88, "hydrogen_bonds_accepted": 1, "angle_from_the_leaving_atom": 82}, {"atoms": "Si5–F9", "group": "F", "length_ang": 1.649, "bond_order": 0.57, "charge": -0.62, "hydrogen_bonds_accepted": 0, "angle_from_the_leaving_atom": 176}]}, {"point": "the products' complex", "molecules": "SiH₃O₃F + BH₃O₃ + HF + 3 H₂O", "free_energy_at_25_C_kJ_per_mol": {"ωB97M-V": 8.2, "PBE0-D3(BJ)": 6.2, "r²SCAN-D4": 1.2, "LC-ωPBE-D3(BJ)": 13.7, "ωB97M-V in C-PCM": 9.7}, "energy_without_thermal_terms_by_ωB97M-V_kJ_per_mol": -61.5, "centre": "Si5", "centre's_charge": 2.0, "centre's_neighbours": [{"atoms": "Si5–O4", "group": "OH(B), which leaves", "length_ang": 3.464, "bond_order": 0, "charge": -0.74, "hydrogen_bonds_accepted": 1}, {"atoms": "Si5–O6", "group": "OH", "length_ang": 1.631, "bond_order": 0.75, "charge": -0.9, "hydrogen_bonds_accepted": 1}, {"atoms": "Si5–O7", "group": "OH", "length_ang": 1.625, "bond_order": 0.77, "charge": -0.9, "hydrogen_bonds_accepted": 0}, {"atoms": "Si5–O8", "group": "OH", "length_ang": 1.618, "bond_order": 0.77, "charge": -0.92, "hydrogen_bonds_accepted": 1}, {"atoms": "Si5–F9", "group": "F", "length_ang": 1.605, "bond_order": 0.63, "charge": -0.58, "hydrogen_bonds_accepted": 0}]}], "barrier": {"at_25_C_kJ_per_mol": {"ωB97M-V": 58.3, "PBE0-D3(BJ)": 55.8, "r²SCAN-D4": 46.6, "LC-ωPBE-D3(BJ)": 59.4, "ωB97M-V in C-PCM": 67.2}, "range_over_the_methods_kJ_per_mol": 20.6, "that_range_as_percent_of_ωB97M-V's_barrier": 35, "by_ωB97M-V_it_runs": "from the separate reactants to saddle 1", "its_parts_by_ωB97M-V_kJ_per_mol": {"energy_in_a_vacuum": -9.5, "the_continuum": -3.7, "zero_point_energy": 11.9, "thermal_enthalpy": -4.9, "minus_T_times_entropy": 64.4}, "the_same_rise_by_the_structures'_B3LYP-D4_kJ_per_mol": 55.1}, "rates": [{"celsius": 25, "barrier_by_ωB97M-V_kJ_per_mol": 58.3, "log10_of_the_rate_per_second_with_1_mol_per_L_of_etchant_with_its_parts_together": {"ωB97M-V": 2.6, "PBE0-D3(BJ)": 3.0, "r²SCAN-D4": 4.6, "LC-ωPBE-D3(BJ)": 2.4, "ωB97M-V in C-PCM": 1.0}}, {"celsius": 80, "barrier_by_ωB97M-V_kJ_per_mol": 70.3, "log10_of_the_rate_per_second_with_1_mol_per_L_of_etchant_with_its_parts_together": {"ωB97M-V": 2.5, "PBE0-D3(BJ)": 2.8, "r²SCAN-D4": 4.2, "LC-ωPBE-D3(BJ)": 2.3, "ωB97M-V in C-PCM": 1.1}}], "another_path": {"mechanism": "associative: the centre takes a new group, and the bond breaks afterwards", "points": ["the reactants' complex", {"point": "saddle 4", "what": "Between the two ends of its descents, Si5–F10 forms, H16 moves from O11 to O6, H20 moves from F9 to O11, H21 moves from F10 to O12 and H26 moves from O12 to O13.", "unstable_mode_per_cm": "183i", "that_mode_mostly_changes": ["Si5–F10", "F10–H21"], "free_energy_at_25_C_kJ_per_mol": {"ωB97M-V": 58.6, "PBE0-D3(BJ)": 61.5, "r²SCAN-D4": 48.2, "LC-ωPBE-D3(BJ)": 61.8, "ωB97M-V in C-PCM": 71.9}, "energy_without_thermal_terms_by_ωB97M-V_kJ_per_mol": -9.7, "centre": "Si5", "centre's_charge": 1.92, "centre's_neighbours": [{"atoms": "Si5–O4", "group": "O(B), which leaves", "length_ang": 1.634, "bond_order": 0.66, "charge": -0.87, "hydrogen_bonds_accepted": 0}, {"atoms": "Si5–O6", "group": "OH", "length_ang": 1.701, "bond_order": 0.61, "charge": -0.89, "hydrogen_bonds_accepted": 1, "angle_from_the_leaving_atom": 94}, {"atoms": "Si5–O7", "group": "OH", "length_ang": 1.649, "bond_order": 0.74, "charge": -0.91, "hydrogen_bonds_accepted": 0, "angle_from_the_leaving_atom": 119}, {"atoms": "Si5–O8", "group": "OH", "length_ang": 1.653, "bond_order": 0.74, "charge": -0.91, "hydrogen_bonds_accepted": 0, "angle_from_the_leaving_atom": 117}, {"atoms": "Si5–F10", "group": "F", "length_ang": 2.12, "bond_order": 0.24, "charge": -0.62, "hydrogen_bonds_accepted": 1, "angle_from_the_leaving_atom": 85}], "other_changing_bonds": [{"atoms": "F9–H20", "length_ang": 1.095, "bond_order": 0.45}, {"atoms": "F10–H21", "length_ang": 1.315, "bond_order": 0.27}, {"atoms": "O11–H20", "length_ang": 1.269, "bond_order": 0.37}, {"atoms": "O12–H21", "length_ang": 1.08, "bond_order": 0.56}, {"atoms": "O12–H26", "length_ang": 1.041, "bond_order": 0.62}, {"atoms": "O13–H26", "length_ang": 1.497, "bond_order": 0.21}]}, {"point": "intermediate 3", "what": "an adduct", "molecules": "BSiH₆O₆F + HF + 3 H₂O", "free_energy_at_25_C_kJ_per_mol": {"ωB97M-V": 18.6, "PBE0-D3(BJ)": 22.5, "r²SCAN-D4": 15.6, "LC-ωPBE-D3(BJ)": 23.6, "ωB97M-V in C-PCM": 21.4}, "energy_without_thermal_terms_by_ωB97M-V_kJ_per_mol": -54.9, "centre": "Si5", "centre's_charge": 1.94, "centre's_neighbours": [{"atoms": "Si5–O4", "group": "O(B), which leaves", "length_ang": 1.657, "bond_order": 0.65, "charge": -0.87, "hydrogen_bonds_accepted": 0}, {"atoms": "Si5–O6", "group": "OH₂", "length_ang": 1.851, "bond_order": 0.42, "charge": -0.71, "hydrogen_bonds_accepted": 0, "angle_from_the_leaving_atom": 87}, {"atoms": "Si5–O7", "group": "OH", "length_ang": 1.658, "bond_order": 0.73, "charge": -0.91, "hydrogen_bonds_accepted": 0, "angle_from_the_leaving_atom": 121}, {"atoms": "Si5–O8", "group": "OH", "length_ang": 1.673, "bond_order": 0.69, "charge": -0.87, "hydrogen_bonds_accepted": 1, "angle_from_the_leaving_atom": 117}, {"atoms": "Si5–F10", "group": "F", "length_ang": 1.725, "bond_order": 0.49, "charge": -0.62, "hydrogen_bonds_accepted": 1, "angle_from_the_leaving_atom": 94}]}, {"point": "saddle 5", "what": "Between the two ends of its descents, H18 moves from O8 to O12.", "unstable_mode_per_cm": "423i", "that_mode_mostly_changes": ["O8–H18", "O12–H18"], "free_energy_at_25_C_kJ_per_mol": {"ωB97M-V": 34.8, "PBE0-D3(BJ)": 37.1, "r²SCAN-D4": 25.7, "LC-ωPBE-D3(BJ)": 37.0, "ωB97M-V in C-PCM": 41.0}, "energy_without_thermal_terms_by_ωB97M-V_kJ_per_mol": -30.2, "centre": "Si5", "centre's_charge": 1.93, "centre's_neighbours": [{"atoms": "Si5–O4", "group": "O(B), which leaves", "length_ang": 1.79, "bond_order": 0.47, "charge": -0.82, "hydrogen_bonds_accepted": 1}, {"atoms": "Si5–O6", "group": "OH", "length_ang": 1.676, "bond_order": 0.68, "charge": -0.89, "hydrogen_bonds_accepted": 1, "angle_from_the_leaving_atom": 91}, {"atoms": "Si5–O7", "group": "OH", "length_ang": 1.664, "bond_order": 0.72, "charge": -0.92, "hydrogen_bonds_accepted": 0, "angle_from_the_leaving_atom": 88}, {"atoms": "Si5–O8", "group": "OH", "length_ang": 1.702, "bond_order": 0.61, "charge": -0.79, "hydrogen_bonds_accepted": 1, "angle_from_the_leaving_atom": 89}, {"atoms": "Si5–F10", "group": "F", "length_ang": 1.718, "bond_order": 0.5, "charge": -0.65, "hydrogen_bonds_accepted": 0, "angle_from_the_leaving_atom": 178}], "other_changing_bonds": [{"atoms": "O8–H18", "length_ang": 1.233, "bond_order": 0.38}, {"atoms": "O12–H18", "length_ang": 1.177, "bond_order": 0.45}], "other_imaginary_modes_counted_as_real_per_cm": ["59i"]}, "intermediate 1", "saddle 2", "intermediate 2", "saddle 3", "the products' complex"], "barrier_at_25_C_kJ_per_mol": {"ωB97M-V": 58.6, "PBE0-D3(BJ)": 61.5, "r²SCAN-D4": 48.2, "LC-ωPBE-D3(BJ)": 61.8, "ωB97M-V in C-PCM": 71.9}}, "net_reaction": {"about": "That bond's reaction with the neutral reagent, between separate molecules in the continuum with no explicit water, each at 1 mol/L but for water, which is pure. Against eight measured equilibria, ωB97M-V's net reactions are 28 kJ/mol (109%) too favourable for the four in which HF replaces a borate's OH, and 6 (47%) off on average for the rest. Against the NBS tables (Wagman et al., J. Phys. Chem. Ref. Data 11, Suppl. 2, 1982), ωB97M-V in SMD hydrates a lone HF 14 kJ/mol (43%) too weakly, and a water 4 kJ/mol (16%) too strongly, which by itself makes the side with HF too high.", "smiles": "F + OB(O)O[Si](O)(O)O >> OB(O)O + O[Si](O)(O)F", "free_energy_at_25_C_kJ_per_mol": {"ωB97M-V": -44.6, "PBE0-D3(BJ)": -44.4, "r²SCAN-D4": -47.5, "LC-ωPBE-D3(BJ)": -43.7, "CCSD(T)": -44.7, "ωB97M-V in C-PCM": -41.3}, "energy_without_thermal_terms_by_ωB97M-V_kJ_per_mol": -35.8}, "starts_in_the_search": 7749, "series": ["Si(OH)₃ bound to a glass's dopant through O, in which what changes is the group that leaves", "Si(OH)₃–OB(OH)₂ with each etchant"], "structures_ang": {"the separate cluster": ["O 2.422 1.452 0.560", "B 1.533 0.458 0.258", "O 1.956 -0.838 0.142", "O 0.203 0.745 0.060", "Si -1.135 -0.137 -0.262", "O -1.400 -1.011 1.094", "O -0.992 -1.056 -1.603", "O -2.360 0.864 -0.652", "H 2.009 2.328 0.617", "H 2.907 -0.954 0.293", "H -2.158 -1.614 1.121", "H -0.351 -1.783 -1.606", "H -2.633 1.546 -0.021"], "the reactants' complex": ["O -0.673 2.159 1.451", "B -1.263 1.243 0.606", "O -2.518 0.787 0.873", "O -0.514 0.863 -0.475", "Si 0.000 -0.387 -1.385", "O -1.103 -0.849 -2.491", "O 0.274 -1.668 -0.387", "O 1.306 0.072 -2.226", "F -3.290 -1.312 -0.754", "F 1.739 -1.038 1.747", "O -1.982 -3.020 0.267", "O 1.983 1.328 1.641", "O 3.016 1.699 -0.873", "H -1.219 2.401 2.215", "H -2.850 0.107 0.251", "H -1.073 -2.645 0.119", "H 0.833 -1.507 0.413", "H 1.966 0.660 -1.782", "H -1.993 -1.058 -2.149", "H -2.773 -2.099 -0.271", "H 1.850 0.016 1.713", "H 3.949 1.433 -0.925", "H 2.997 2.615 -1.196", "H -2.107 -3.049 1.230", "H 1.079 1.719 1.635", "H 2.369 1.530 0.752"], "saddle 1": ["O 2.377 2.751 1.698", "B 2.014 1.680 0.924", "O 2.332 0.401 1.339", "O 1.336 1.930 -0.233", "Si 0.485 0.985 -1.309", "O 0.825 1.789 -2.695", "O -1.038 1.185 -0.668", "O 1.219 -0.463 -1.006", "F -1.893 -2.343 0.407", "F -0.690 -0.274 -2.747", "O 0.326 -0.277 3.189", "O -1.630 -0.213 1.514", "O -1.830 -2.255 -1.994", "H 2.873 2.498 2.491", "H 2.078 -0.248 0.650", "H 0.401 1.408 -3.479", "H -1.743 0.845 -1.242", "H 0.896 -1.234 -1.496", "H -1.741 -1.164 1.054", "H 0.451 -1.156 3.582", "H 1.136 -0.108 2.657", "H -2.742 -2.250 -2.331", "H -0.850 -0.253 2.178", "H -1.341 -1.367 -2.335", "H -1.382 0.414 0.773", "H -1.867 -2.281 -0.921"], "intermediate 1": ["O 1.814 1.821 -1.164", "B 1.147 0.721 -1.656", "O 1.047 0.541 -3.010", "O 0.619 -0.148 -0.734", "Si -0.544 -1.470 -0.844", "O -1.772 -0.370 -0.421", "O 0.273 -2.297 0.368", "O -0.166 -1.731 -2.455", "F -1.743 -2.718 -0.904", "F -1.839 2.047 -0.443", "O 1.111 0.784 1.636", "O -0.557 2.710 1.863", "O 0.455 -1.318 2.927", "H 2.178 2.381 -1.866", "H 0.587 -0.312 -3.179", "H -2.660 -0.754 -0.357", "H -0.108 -3.174 0.528", "H -0.701 -2.405 -2.899", "H 0.937 0.417 0.698", "H -1.791 1.033 -0.443", "H 0.457 1.568 1.773", "H 0.869 0.019 2.275", "H -0.123 3.576 1.793", "H -1.075 2.607 1.034", "H 1.183 -1.733 3.416", "H 0.402 -1.799 2.065"], "saddle 2": ["O 1.891 1.715 -1.792", "B 1.290 0.485 -1.798", "O 0.843 -0.079 -2.955", "O 1.174 -0.156 -0.574", "Si 0.111 -1.557 -0.031", "O -1.153 -0.460 0.137", "O 1.191 -1.762 1.217", "O 0.349 -2.263 -1.529", "F -0.877 -2.845 0.496", "F -1.292 1.905 -0.231", "O 2.182 1.079 1.242", "O -3.561 -1.211 1.040", "O 0.554 3.096 1.372", "H 1.975 2.099 -2.678", "H 0.538 -0.996 -2.769", "H -2.031 -0.803 0.460", "H 0.942 -2.463 1.836", "H -0.149 -3.081 -1.675", "H 1.695 0.456 0.347", "H -1.210 0.891 -0.082", "H 1.578 1.884 1.384", "H 2.119 0.529 2.041", "H -3.937 -1.979 0.582", "H -4.206 -0.500 0.895", "H -0.183 2.744 0.823", "H 0.166 3.272 2.243"], "intermediate 2": ["O 1.986 1.715 -1.702", "B 1.346 0.514 -1.770", "O 0.878 -0.006 -2.931", "O 1.199 -0.183 -0.563", "Si 0.057 -1.653 -0.039", "O -1.115 -0.497 0.240", "O 1.213 -1.932 1.110", "O 0.249 -2.207 -1.596", "F -0.934 -2.931 0.435", "F -1.267 1.840 -0.351", "O 2.163 1.089 1.392", "O -3.518 -1.180 1.158", "O 0.517 3.215 1.232", "H 2.086 2.144 -2.565", "H 0.527 -0.911 -2.768", "H -2.004 -0.810 0.575", "H 0.998 -2.653 1.721", "H -0.264 -2.998 -1.819", "H 1.612 0.318 0.256", "H -1.184 0.859 -0.107", "H 1.584 1.898 1.445", "H 2.016 0.603 2.218", "H -3.860 -2.009 0.785", "H -4.175 -0.510 0.911", "H -0.182 2.800 0.684", "H 0.070 3.486 2.049"], "saddle 3": ["O 0.401 2.230 -1.030", "B -0.269 1.057 -1.290", "O -0.706 0.758 -2.543", "O -0.496 0.184 -0.246", "Si -1.222 -1.913 -0.145", "O -2.075 -1.228 1.112", "O 0.331 -2.305 0.091", "O -1.753 -1.546 -1.664", "F -1.854 -3.430 -0.012", "F -3.060 1.056 1.397", "O 2.510 -0.838 -0.422", "O 0.439 0.814 2.118", "O 2.562 1.717 0.660", "H 0.500 2.794 -1.812", "H -1.172 -0.108 -2.523", "H -2.609 -1.851 1.631", "H 1.080 -1.672 -0.069", "H -2.204 -2.259 -2.143", "H -0.160 0.475 0.659", "H -2.651 0.180 1.262", "H 2.626 0.048 -0.008", "H 3.297 -1.344 -0.169", "H 1.288 1.229 1.845", "H -0.064 1.516 2.558", "H 1.942 2.120 0.014", "H 3.320 2.317 0.730"], "the products' complex": ["O -0.975 3.097 -0.969", "B -1.022 2.206 0.067", "O -2.239 1.791 0.558", "O 0.132 1.702 0.608", "Si 0.422 -0.840 -1.727", "O 1.573 0.119 -1.084", "O -0.706 -0.017 -2.558", "O -0.334 -1.790 -0.657", "F 1.253 -1.812 -2.697", "F 0.009 0.046 2.678", "O -2.577 -1.013 0.421", "O 3.330 -1.201 0.724", "O 0.964 -1.940 1.789", "H -0.073 3.332 -1.234", "H -2.995 2.223 0.129", "H 1.895 -1.715 1.516", "H -0.457 0.759 -3.083", "H -1.228 -1.503 -0.280", "H 0.491 -2.054 0.931", "H 0.008 1.110 1.391", "H 3.861 -0.574 1.239", "H 1.223 0.805 -0.463", "H 0.442 -0.852 2.300", "H -3.353 -1.184 -0.135", "H 2.886 -0.659 0.038", "H -2.527 -0.035 0.500"], "saddle 4": ["O 0.960 1.768 2.198", "B -0.041 1.145 1.493", "O -1.316 1.649 1.520", "O 0.225 0.020 0.776", "Si 1.337 -1.031 0.200", "O 0.540 -2.406 0.805", "O 2.772 -1.209 0.992", "O 1.237 -1.431 -1.401", "F -2.773 -0.079 -0.048", "F 2.279 0.703 -0.576", "O -2.085 -2.252 0.575", "O 0.734 2.203 -1.622", "O -1.383 0.920 -2.172", "H 0.651 2.547 2.685", "H -1.926 1.096 0.989", "H -1.086 -2.327 0.685", "H 3.424 -0.523 0.789", "H 1.683 -0.816 -2.001", "H 0.891 -3.264 0.528", "H -2.444 -1.079 0.253", "H 1.442 1.549 -1.133", "H -1.865 0.538 -1.403", "H -1.154 0.161 -2.733", "H -2.475 -2.492 1.432", "H 0.515 2.933 -1.016", "H -0.142 1.675 -1.813"], "intermediate 3": ["O 0.581 -0.404 4.066", "B 1.324 0.086 3.019", "O 2.413 0.879 3.275", "O 0.913 -0.265 1.760", "Si 1.327 0.042 0.185", "O -0.088 -1.053 -0.292", "O 2.282 -1.008 -0.672", "O 0.547 1.319 -0.565", "F -3.455 1.029 -1.096", "F 2.670 1.040 0.603", "O -2.395 -0.595 0.805", "O -0.625 -1.428 -2.893", "O -1.442 1.163 -2.365", "H 0.917 -0.126 4.931", "H 2.833 1.157 2.440", "H -0.985 -0.868 0.147", "H 3.216 -0.755 -0.711", "H 1.025 2.161 -0.536", "H -0.247 -1.229 -1.260", "H -2.867 0.024 0.202", "H -1.245 -2.149 -3.091", "H -2.576 1.095 -1.672", "H -0.710 1.294 -1.703", "H -2.291 -0.113 1.640", "H -1.257 0.266 -2.729", "H 0.131 -1.564 -3.488"], "saddle 5": ["O 2.423 0.874 1.663", "B 1.693 1.293 0.576", "O 2.331 1.819 -0.514", "O 0.324 1.161 0.652", "Si -0.953 1.219 -0.601", "O -0.073 2.354 -1.466", "O -2.032 1.662 0.585", "O -0.665 -0.429 -0.914", "F -0.377 0.323 2.823", "F -2.183 1.203 -1.799", "O 0.591 -2.205 2.512", "O 0.954 -1.985 -0.044", "O -1.973 -1.802 -2.769", "H 3.374 1.024 1.554", "H 1.654 2.142 -1.150", "H -0.457 2.601 -2.320", "H -2.941 1.757 0.265", "H 0.184 -1.189 -0.444", "H -0.102 0.693 1.916", "H 1.412 -2.324 3.015", "H -1.206 -0.895 -1.615", "H 0.256 -1.317 2.766", "H 0.862 -2.076 0.967", "H 1.859 -1.680 -0.224", "H -2.878 -1.494 -2.936", "H -2.074 -2.729 -2.500"]}, "run_times": ["search by a learned potential (OrbMol-v2) plus a model of solvation (26 atoms): 796 s on 32 vCPUs (Intel Xeon).", "convergence of saddles, with the descents to their ends, by B3LYP-D4 in C-PCM water, in PySCF, 5 runs (26 atoms): 630 to 1,610 s each on 8 vCPUs (AMD EPYC, Intel Xeon).", "relaxation of the lowest candidates by B3LYP-D4 in C-PCM water, in PySCF, 7 runs (26 atoms): 45 to 486 s each on 8 vCPUs (AMD EPYC, Intel Xeon).", "vibrations by B3LYP-D4 in C-PCM water, in PySCF, 12 runs (13 to 26 atoms): 165 to 1,356 s each on 16 vCPUs (AMD EPYC, Intel Xeon).", "def2-TZVPD single points in PySCF, in four functionals in SMD water, and in ωB97M-V also in C-PCM and a vacuum, 16 runs (2 to 26 atoms): 11 to 1,351 s each on 4 vCPUs (AMD EPYC).", "search by a learned potential (OrbMol-v2) plus a model of solvation, 2 runs (13 atoms): 159 to 172 s each on 16 vCPUs (AMD EPYC).", "relaxation of the lowest candidates by B3LYP-D4 in C-PCM water, in PySCF, 5 runs (2 to 13 atoms): 12 to 233 s each on 4 vCPUs (AMD EPYC).", "vibrations by B3LYP-D4 in C-PCM water, in PySCF, 4 runs (2 to 13 atoms): 7 to 175 s each on 4 vCPUs (AMD EPYC).", "search by a learned potential (OrbMol-v2) plus a model of solvation, 3 runs (2 to 8 atoms): 11 to 184 s each on 4 vCPUs (AMD EPYC)."]}